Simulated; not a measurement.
{"material": "amorphous SiO₂/largely crystalline HfO₂ with an oxide layer of 75% P and 25% Ge", "family": "dipole layers between amorphous silica and largely crystalline hafnia", "design": {"dopant": "P", "codopant": "Ge", "share": 25}, "added_cations_1e14_per_cm2": {"Ge": 1.81, "P": 5.44}, "method": "Learned potentials made this structure. NEP89 quenched the two films, and PET-MAD relaxed them, and then, with every mass set to 25 u, melted the middle of the stack at 5000 K, held it at 3200 K for 4.5 ps, cooled it to 1400 K in 9 ps and then to 100 K, and relaxed it. r²SCAN at 500 eV (PAW, Γ point, dipole correction) then relaxed it for up to 12 steps, towards 0.12 eV/Å. Atoms tagged 0 stayed where the potentials put them, and those tagged 2 moved as one body. The undoped stacks' and crystalline oxides' values were calculated beforehand in the DFT code, with the same PAW files. A threshold shift is the vacuum step of a blank, which is the same stack with a layer of HfO₂, less this stack's. In trials with P alone, no chain of bonds joined the silica to the hafnia in 3 of 16 cells. The shift of such a cell is that of two separate faces with the oxide between them, and not of a bonded gate stack.", "check_against_measurements": "This method missed its check: for six elements, differences between mean shifts were 0.32 V off, where 0.25 was allowed and predicting no change gives 0.44. That supports a large change's direction, and not its size. The other quantities are unchecked. No measured shift was compared for Ge. No measured shift was compared for P.", "limits": "There is no silicon channel, gate metal or fixed charge, and the layer was put at the interface by hand. The potentials have no explicit long-range electrostatics. PET-MAD's energies favour large dipoles more than r²SCAN's do, so it probably exaggerates differences between layers. The slab's free faces can set its gap. The melt's height is fixed by an assumed volume for each oxide, which the added thickness mostly repeats.", "note": "This is one small glass. Its step scatters from glass to glass by 0.6 to 1.2 V, depending on the layer, so only the mean of many is a prediction. A state's shares are as the DFT code divides it among the atoms, and another division would give other shares.", "zero_of_the_shifts": "The blank only adds HfO₂ to HfO₂, which should shift nothing, yet its vacuum step lies 0.26 ± 0.05 V from that of the stack with no layer, for an unknown cause. So the zero of these shifts is unsure by about that much, and those from the blank were mostly more negative than the measured ones. This layer's mean shift is negative from the blank and positive from the stack with no layer, so the calculation doesn't show which way it moves a threshold.", "threshold_shift_of_all_cells_V": {"mean": -0.185, "standard_error": 0.107, "cells": 119, "mean_from_the_stack_with_no_layer": 0.08}, "r2SCAN": {"vacuum_step_hafnia_less_silica_eV": 0.701, "slab_gap_eV": 3.325, "highest_filled_state_shares": {"O": 0.95, "Si": 0.0, "Hf": 0.05, "P": 0.0, "Ge": 0.0}, "lowest_empty_state_shares": {"O": 0.69, "Si": 0.2, "Hf": 0.02, "P": 0.02, "Ge": 0.08}, "threshold_shift_V": -1.717, "largest_force_left_eV_per_angstrom": 0.124, "dopants": {"Ge": {"effective_coordination_number": 3.92, "oxygen_bond_angstrom": 1.756, "share_of_its_oxygens_on_Si": 0.38, "share_of_its_oxygens_on_Hf": 0.25}, "P": {"effective_coordination_number": 3.92, "oxygen_bond_angstrom": 1.537, "share_of_its_oxygens_on_Si": 0.21, "share_of_its_oxygens_on_Hf": 0.67}}, "Si_O_Si_bridges": 44, "oxygens_on_one_Si": 8, "O_O_bonds": 0}, "structure_from_the_learned_potentials": {"cell_angstrom": [10.5, 10.5, 30.0], "elements": "O Si O O O Si Si Si Si O O Si O O O O Si O O O O O O Si O Si O O O O O Si O O O O Si O O Si O O Si O Si Si O O O Si Si Si Si O Si Si O Si O O O Si Si O O O O O O O O O O Hf O O O Hf Hf Hf O O O Hf O O O O Hf Hf Hf Hf O Hf Hf O O O O O Hf Hf O O O Hf Hf Hf O O O O O O O Hf O O O O O O O Hf O O Hf Hf Hf O O Hf O O O O Hf O O O O O O Hf O O O O O O P P O P Ge O O Ge O P P O O O O O P O O O O", "tags": "100111011111110000011000110101110111101010111000010100011101000001110001222211122121211111112122112221212221222211121112211212122111221122112212111111111111111111111111111", "positions_angstrom": [[2.508, 9.094, 12.13], [4.524, 10.298, 5.771], [1.972, 4.996, 6.317], [3.049, 10.276, 9.731], [1.42, 4.756, 10.267], [3.476, 2.416, 12.385], [3.104, 3.962, 6.888], [9.251, 6.161, 13.364], [6.882, 9.916, 10.319], [1.043, 8.565, 10.075], [8.029, 6.557, 12.428], [10.463, 1.468, 11.988], [3.754, 0.864, 12.127], [7.379, 3.101, 10.325], [4.598, 0.019, 7.409], [3.506, 0.895, 5.108], [0.924, 6.164, 6.782], [7.426, 4.479, 6.164], [9.435, 8.549, 8.481], [10.347, 5.307, 12.565], [6.51, 0.693, 11.291], [1.912, 10.171, 6.713], [0.801, 6.593, 8.352], [9.848, 1.529, 6.116], [9.922, 7.413, 14.097], [7.987, 6.991, 10.881], [3.828, 8.836, 5.547], [0.424, 2.974, 11.717], [4.62, 3.964, 6.22], [2.382, 4.773, 12.641], [3.724, 5.839, 10.719], [10.496, 7.632, 9.299], [3.237, 8.404, 8.066], [7.036, 2.953, 12.817], [5.26, 5.091, 12.566], [4.565, 2.874, 13.49], [1.9, 9.749, 10.753], [7.57, 10.186, 7.364], [6.245, 4.413, 14.89], [2.565, 8.672, 6.591], [8.893, 1.424, 11.793], [9.697, 3.078, 6.522], [5.83, 3.836, 13.406], [7.356, 8.473, 10.9], [3.744, 5.652, 12.344], [2.15, 1.126, 5.991], [9.974, 0.565, 7.429], [9.91, 5.659, 6.398], [6.497, 2.114, 6.752], [3.016, 4.55, 9.96], [7.138, 0.727, 6.181], [7.434, 2.027, 11.527], [8.919, 4.444, 6.87], [8.658, 4.427, 8.489], [4.135, 9.626, 8.694], [7.319, 4.416, 9.387], [5.538, 9.475, 9.505], [0.983, 4.471, 11.812], [6.092, 4.233, 8.366], [0.852, 0.467, 11.089], [2.488, 2.455, 6.887], [8.942, 10.105, 8.247], [6.124, 3.7, 6.823], [1.508, 7.546, 6.108], [8.492, 1.073, 5.336], [7.127, 5.846, 10.122], [8.264, 0.029, 9.654], [9.524, 6.892, 10.358], [3.309, 4.565, 8.353], [6.03, 0.002, 5.235], [0.724, 1.404, 5.258], [3.46, 3.188, 10.909], [3.696, 2.764, 23.074], [5.446, 3.881, 23.355], [0.199, 5.291, 22.873], [5.439, 5.252, 24.824], [7.291, 3.891, 19.295], [5.431, 8.272, 19.661], [7.425, 5.165, 20.749], [7.199, 1.298, 24.465], [7.197, 0.041, 22.883], [5.439, 2.548, 17.43], [1.945, 0.002, 24.837], [1.698, 4.565, 17.285], [7.194, 8.015, 23.066], [5.241, 9.586, 21.108], [2.09, 9.229, 21.195], [0.28, 8.756, 19.439], [2.038, 7.747, 19.625], [3.494, 0.342, 20.793], [0.328, 4.854, 20.508], [0.01, 1.658, 17.699], [3.684, 5.292, 22.874], [7.24, 3.445, 17.492], [8.95, 3.88, 23.358], [8.943, 5.255, 24.825], [1.788, 1.234, 20.857], [5.482, 4.504, 21.265], [8.952, 0.002, 24.835], [5.447, 0.003, 24.838], [5.444, 9.133, 23.365], [3.632, 5.108, 20.706], [3.693, 0.04, 22.881], [1.455, 6.475, 20.986], [0.199, 2.765, 23.076], [3.69, 6.543, 24.459], [1.947, 3.882, 23.362], [0.291, 10.426, 20.762], [0.198, 0.042, 22.877], [0.192, 8.017, 23.069], [5.45, 2.445, 24.885], [1.939, 7.695, 24.888], [4.185, 1.749, 19.434], [3.993, 7.016, 20.106], [9.016, 9.254, 21.244], [3.698, 1.296, 24.465], [5.763, 8.38, 17.769], [2.039, 5.765, 18.737], [9.569, 8.049, 16.693], [1.949, 2.445, 24.892], [5.444, 7.692, 24.887], [0.26, 5.643, 16.365], [7.423, 5.349, 16.783], [7.191, 6.545, 24.454], [9.069, 4.08, 21.283], [7.189, 5.291, 22.869], [5.563, 8.737, 15.862], [8.944, 9.133, 23.361], [0.198, 1.294, 24.465], [8.789, 2.457, 17.054], [7.547, 9.456, 15.858], [8.903, 8.077, 19.708], [7.2, 2.766, 23.071], [8.94, 7.695, 24.886], [9.916, 1.015, 19.404], [2.056, 3.956, 21.178], [1.942, 9.133, 23.362], [3.692, 8.016, 23.075], [3.935, 9.932, 16.607], [9.341, 6.142, 19.844], [1.943, 5.253, 24.836], [8.948, 2.446, 24.892], [7.002, 7.146, 20.18], [0.192, 6.547, 24.459], [3.507, 9.542, 19.08], [4.195, 7.236, 15.85], [2.778, 5.261, 15.49], [3.567, 6.776, 13.512], [4.828, 9.43, 14.046], [9.728, 0.024, 16.586], [8.745, 9.411, 16.803], [1.42, 1.474, 14.404], [8.226, 9.302, 18.251], [7.195, 5.628, 15.313], [3.459, 10.044, 13.266], [2.298, 0.204, 14.522], [0.45, 3.58, 18.526], [0.209, 7.189, 15.653], [0.153, 1.076, 13.58], [3.089, 6.663, 15.025], [2.815, 9.725, 17.609], [1.816, 0.355, 17.736], [1.841, 7.605, 15.036], [2.177, 2.429, 13.438], [4.321, 4.218, 18.973], [2.972, 2.902, 17.438], [4.208, 2.821, 18.337], [8.51, 5.271, 14.541], [2.143, 8.34, 17.546], [6.675, 6.989, 15.017], [1.033, 2.143, 15.679]]}, "structure_after_r2SCAN": {"cell_angstrom": [10.5, 10.5, 30.0], "elements": "O Si O O O Si Si Si Si O O Si O O O O Si O O O O O O Si O Si O O O O O Si O O O O Si O O Si O O Si O Si Si O O O Si Si Si Si O Si Si O Si O O O Si Si O O O O O O O O O O Hf O O O Hf Hf Hf O O O Hf O O O O Hf Hf Hf Hf O Hf Hf O O O O O Hf Hf O O O Hf Hf Hf O O O O O O O Hf O O O O O O O Hf O O Hf Hf Hf O O Hf O O O O Hf O O O O O O Hf O O O O O O P P O P Ge O O Ge O P P O O O O O P O O O O", "tags": "100111011111110000011000110101110111101010111000010100011101000001110001222211122121211111112122112221212221222211121112211212122111221122112212111111111111111111111111111", "positions_angstrom": [[2.679, 9.006, 12.077], [4.524, 10.298, 5.771], [1.972, 4.996, 6.317], [3.018, 10.269, 9.694], [1.465, 4.61, 10.241], [3.635, 2.277, 12.318], [3.104, 3.962, 6.888], [9.356, 6.071, 13.353], [6.896, 9.88, 10.328], [1.05, 8.525, 10.111], [8.172, 6.683, 12.481], [10.552, 1.384, 12.126], [3.93, 0.737, 12.034], [7.465, 2.961, 10.255], [4.598, 0.019, 7.409], [3.506, 0.895, 5.108], [0.924, 6.164, 6.782], [7.426, 4.479, 6.164], [9.435, 8.549, 8.481], [10.376, 5.297, 12.396], [6.593, 0.636, 11.34], [1.912, 10.171, 6.713], [0.801, 6.593, 8.352], [9.848, 1.529, 6.116], [10.08, 7.166, 14.257], [8.012, 6.94, 10.909], [3.828, 8.836, 5.547], [0.466, 2.894, 11.804], [4.62, 3.964, 6.22], [2.414, 4.712, 12.629], [3.747, 5.776, 10.705], [10.495, 7.628, 9.303], [3.237, 8.404, 8.066], [7.146, 2.966, 12.753], [5.275, 5.009, 12.562], [4.71, 2.731, 13.432], [1.953, 9.688, 10.785], [7.57, 10.186, 7.364], [6.322, 4.332, 14.861], [2.565, 8.672, 6.591], [8.978, 1.326, 11.898], [9.697, 3.078, 6.522], [5.906, 3.772, 13.384], [7.337, 8.402, 10.825], [3.773, 5.594, 12.331], [2.15, 1.126, 5.991], [9.974, 0.565, 7.429], [9.91, 5.659, 6.398], [6.497, 2.114, 6.752], [3.065, 4.475, 9.962], [7.138, 0.727, 6.181], [7.543, 1.959, 11.537], [8.919, 4.444, 6.87], [8.658, 4.427, 8.489], [4.135, 9.626, 8.694], [7.336, 4.338, 9.41], [5.531, 9.5, 9.515], [1.035, 4.385, 11.797], [6.092, 4.233, 8.366], [0.92, 0.382, 11.205], [2.488, 2.455, 6.887], [8.942, 10.105, 8.247], [6.124, 3.7, 6.823], [1.508, 7.546, 6.108], [8.492, 1.073, 5.336], [7.166, 5.707, 10.26], [8.272, 0.016, 9.656], [9.506, 6.845, 10.295], [3.309, 4.565, 8.353], [6.03, 0.002, 5.235], [0.724, 1.404, 5.258], [3.561, 3.114, 10.878], [4.625, 2.463, 23.134], [6.375, 3.58, 23.416], [1.128, 4.99, 22.934], [6.368, 4.951, 24.885], [8.144, 3.769, 19.284], [6.353, 8.03, 19.56], [8.302, 4.92, 20.837], [8.128, 0.997, 24.525], [8.125, -0.26, 22.943], [6.125, 2.401, 17.489], [2.874, -0.299, 24.897], [2.22, 4.338, 17.16], [8.122, 7.714, 23.126], [6.096, 9.29, 21.048], [2.989, 8.916, 21.208], [1.125, 8.468, 19.453], [2.934, 7.494, 19.452], [4.366, 0.072, 20.84], [1.176, 4.45, 20.577], [0.653, 1.378, 17.869], [4.613, 4.991, 22.934], [7.935, 3.228, 17.538], [9.878, 3.579, 23.418], [9.872, 4.953, 24.886], [2.639, 0.925, 20.939], [6.385, 4.257, 21.315], [9.88, -0.299, 24.895], [6.375, -0.298, 24.898], [6.372, 8.832, 23.426], [4.49, 4.929, 20.836], [4.622, -0.261, 22.942], [2.53, 6.032, 20.736], [1.127, 2.464, 23.136], [4.618, 6.242, 24.519], [2.875, 3.581, 23.422], [1.187, 10.096, 20.843], [1.127, -0.259, 22.938], [1.121, 7.715, 23.129], [6.379, 2.144, 24.945], [2.867, 7.394, 24.949], [4.837, 1.564, 19.419], [4.889, 6.784, 19.978], [9.923, 8.898, 21.312], [4.626, 0.994, 24.525], [6.206, 8.023, 17.612], [2.598, 5.833, 18.204], [9.961, 7.698, 16.933], [2.878, 2.143, 24.952], [6.373, 7.391, 24.947], [0.552, 5.18, 16.251], [7.785, 5.08, 16.688], [8.12, 6.244, 24.514], [9.927, 3.736, 21.333], [8.118, 4.99, 22.93], [6.007, 8.602, 15.804], [9.873, 8.832, 23.422], [1.127, 0.992, 24.526], [9.482, 2.209, 17.15], [8.057, 9.25, 16.004], [9.777, 7.776, 19.761], [8.129, 2.465, 23.132], [9.868, 7.394, 24.946], [10.662, 0.712, 19.572], [2.959, 3.658, 21.258], [2.871, 8.832, 23.422], [4.62, 7.714, 23.135], [4.625, 9.982, 16.589], [10.251, 5.887, 20.07], [2.872, 4.952, 24.896], [9.876, 2.144, 24.952], [7.852, 6.849, 20.149], [1.121, 6.246, 24.519], [4.285, 9.428, 19.049], [4.492, 7.23, 15.668], [3.188, 5.129, 15.347], [3.612, 6.781, 13.421], [5.14, 9.318, 13.916], [10.268, -0.326, 16.866], [9.196, 9.13, 17.012], [1.699, 1.338, 14.41], [8.648, 9.0, 18.462], [7.405, 5.405, 15.266], [3.729, 9.904, 13.195], [2.56, 0.057, 14.45], [1.206, 3.356, 18.663], [0.44, 6.806, 15.749], [0.326, 1.005, 13.714], [3.339, 6.588, 14.986], [3.547, 9.696, 17.636], [2.525, 0.308, 17.8], [2.023, 7.393, 15.186], [2.337, 2.283, 13.348], [4.982, 4.043, 19.063], [3.679, 2.83, 17.41], [4.866, 2.675, 18.37], [8.616, 4.994, 14.353], [2.886, 8.34, 17.479], [7.004, 6.816, 15.02], [1.505, 2.005, 15.728]]}, "run_times": ["melt and quench of 2 cells with the learned potential PET-MAD, 64 runs (171 atoms): 2,592 to 8,457 s each on 4 vCPUs (AMD EPYC, Intel Xeon).", "r²SCAN relaxation, 127 runs (171 atoms): 116 to 1,870 s each on 16 vCPUs (AMD EPYC, Intel Xeon).", "HSE06 single point, 4 runs (171 atoms): 499 to 594 s each on 16 vCPUs (AMD EPYC)."]}